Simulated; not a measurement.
{"formula": "Cs4RbF5", "space_group": "I4/m", "property": "band gap", "method": {"name": "HSE06, without phonons or spin–orbit coupling, but for the values that name the coupling", "program": "dft"}, "notes": ["Coordinates of k are in the reciprocal axes of the conventional cell."], "values": {"band_gap_eV": 7.26, "gap_type": "indirect", "valence_top_at": "zone-boundary point k = (1, 0, 0)", "conduction_bottom_at": "Γ", "least_direct_gap_eV": 7.39, "least_direct_gap_at": "Γ", "band_gap_with_spin_orbit_eV": 7.25}, "structure": {"cell": {"a": 9.39, "c": 5.946}, "sites": [["Cs", "8h", 0.2011, 0.4017, 0], ["Rb", "2a", 0, 0, 0], ["F", "2b", 0, 0, 0.5], ["F", "8h", 0.0958, 0.7124, 0]], "relaxed_in": "r²SCAN", "starting_structure": "a calculated one from the Alexandria database"}, "ground_state": {"method": "r²SCAN", "program": "dft", "energy_above_hull_meV_per_atom": 5, "band_gap_eV": 6.12, "magnetic_order": "none"}, "notes_on_the_results": {"notes": ["The gap with spin–orbit coupling is HSE06's, less the 0.01 eV that the coupling takes from the gap in r²SCAN on this structure."], "on_the_method": {"known_error": "In our tests on 19 halides to which it gave over 6 eV, HSE06 was 2 eV narrower than the measured gap on average."}}, "run_times": {"this_property": ["HSE06 single point with band energies (10 atoms, 24 k-points, bands at 1 k-point): 9 s on 16 vCPUs (Intel Xeon).", "r²SCAN+SOC single point with band energies (10 atoms, 32 k-points, with a search for the band edges over many further k-points): 6 s on 16 vCPUs (AMD EPYC).", "Together these used 4.0 vCPU-minutes.", "Of these, the runs added for a study of the band edges with spin–orbit coupling (methods run: r²SCAN+SOC) used 96 vCPU-seconds.", "A calculation may also rest on runs that weren't added for it."]}}